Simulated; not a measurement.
{"formula": "NiMn5Cl12", "space_group": "C2/m", "property": "a calculation that gave no result", "of": {"calculation": "magnetocrystalline anisotropy", "settings": {"functional": "r2SCAN", "self-consistent": false}}, "method": {"name": "magnetocrystalline anisotropy, for the crystal as relaxed in r²SCAN+U+rVV10 (U = 2.4 eV on Ni and 1.7 eV on Mn)", "program": "dft"}, "notes": ["The remaining notes are on the crystal's structure and ground state.", "In our tests on five chlorides and bromides, the gap in r²SCAN with a U was up to 1.5 eV too narrow.", "r²SCAN+U+rVV10 can choose the wrong magnetic order, or give one to a crystal that really has none."], "caution": "The crystal's structure or ground state is in some doubt; see the notes after the results.", "structure": {"cell": {"a": 6.323, "b": 10.953, "c": 11.805, "beta": 79.72}, "sites": [["Ni", "2a", 0, 0, 0], ["Mn", "2d", 0, 0.5, 0.5], ["Mn", "4g", 0, 0.3333, 0], ["Mn", "4h", 0, 0.1667, 0.5], ["Cl", "4i", 0.2075, 0, 0.3788], ["Cl", "4i", 0.3579, 0, 0.8832], ["Cl", "8j", 0.1206, 0.1595, 0.1168], ["Cl", "8j", 0.2069, 0.3331, 0.3786]], "relaxed_in": "r²SCAN+U+rVV10 (U = 2.4 eV on Ni and 1.7 eV on Mn)", "starting_structure": "a guess, made by putting other elements into another crystal's structure, and relaxing or resizing it with learned potentials"}, "ground_state": {"method": "r²SCAN+U+rVV10", "program": "dft", "energy_above_hull_meV_per_atom": 5, "magnetic_order": "ferrimagnetic", "kind_of_order_is_decided_in_this_method": false}, "notes_on_the_results": {"notes": ["The anisotropy is not settled, since the spins' response to spin–orbit coupling comes out unstable. An unstable response may be the method's fault, or the calculated collinear order may be no minimum.", "The remaining notes are on the crystal's structure and ground state.", "The magnetic order is undecided, since the lowest states are too close to rank with confidence.", "The gap depends on the order: in r²SCAN+U+rVV10 and on the same k-points, another state, with opposed spins and no net moment, has a gap that is 0.13 eV wider."]}, "run_times": {"this_calculation": ["r²SCAN single point with force-theorem magnetic anisotropy, stopped by an error, 3 runs (18 atoms, 30 k-points, spin-polarised): 1.9 to 3.2 min each on 16 vCPUs (Intel Xeon), summing to 7.5 min."]}}